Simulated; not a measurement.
{"series": "Quadrupole couplings: pairs of H in oxygen vacancies in amorphous In₂O₃", "what_changes": "the site", "about": "These values are gathered from the members' own records, and the series may have further members that aren't given here. A pair of members is compared in the methods that have both. The methods disagree on it if two put it in opposite orders, each by more than any stated margin, and it's otherwise too close to tell if one is within that margin. Signs are counted likewise. A percentage is null where the mean size is within the margin. Agreement between methods doesn't show that they're right.", "quantities": [{"quantity": "the size of ²H's C_Q at an H on metal at charge 0, in MHz", "methods_and_checks": ["Plane-wave PAW DFT in VASP 6.6.1, with the potentials In_d, Ga_d_GW, Zn, O and H, at 450 eV, in a periodic amorphous cell of about 72 metal atoms, made self-consistent at the one k-point (¼, ¼, ¼). Each run begins with a rough one in PBEsol, which in a charged cell gives a BRMIX warning, as it starts from neutral atoms. Every run is a single point at a structure that r²SCAN relaxed in our DFT code, in a cell that a learned potential had quenched. A defect's structure is a minimum from a search about one site. It needn't be the lowest there, nor its charge the stable one. The cell has one defect for about 100 O, and a uniform background cancels any charge. Its O are matched to the perfect film's by the least movement, which also names any vacant site, and a distance from the defect is from the nearest of that site and its H. r²SCAN and LAK are meta-GGAs, and HSE06 is a screened hybrid. A quadrupole coupling, as NMR sees it, is C_Q = eQV_zz/h, where V_zz is the largest principal value in size of the electric field gradient at the nucleus, with the atoms at rest and no spin. η is that tensor's asymmetry, from 0 to 1, and near 1 the sign of C_Q means little. Q is 2.85783 for ²H, −25.58 for ¹⁷O, 772 for ¹¹⁵In, 107 for ⁷¹Ga and 122 for ⁶⁷Zn, in mb (Pyykkö, Mol. Phys. 116, 1328, 2018), the last good to 8%. The cores are frozen, so their polarisation is left out. The atoms described are any H, any hydroxyl's O, the nearest metal to any H on metal and, where electrons are trapped, the nearby metal or pair of metals whose spheres gain most s electrons in r²SCAN. Beside an H, those must also match the metals that hold the electrons in our DFT code. If that leaves no O or no metal, the most changed one is added, which is that within 4 Å whose 1s level the defect moves most, up or down. In, Ga and Zn count as bonded to O within 2.65, 2.35 and 2.5 Å, and to H within 2.45, 2.2 and 2.25, and H to O within 1.3. Against PySCF's r²SCAN with all electrons in 11 small molecules, the gradients at In, Ga and Zn were on average 10 to 12% too small with the usual potentials, and 2 to 4% with semicore ones, which free the next s and p shells. With either they were about 4% too small at O, and 3% too large at H. In four cells of amorphous InGaZnO₄, semicore potentials raised In's by 10%, Ga's by 9% and Zn's by 4%. No value here is corrected for that. In five defects' cells with the usual potentials, a cutoff of 600 eV or four k-points moved an element's in r²SCAN by under 1% on average. No larger cell was tried, and no second code has repeated a film. Against seven measured couplings of Zn, Ga and O in crystalline oxides and hydroxides, r²SCAN's median miss was 20%, which misses our bar of 15%, LAK's 20% and HSE06's 18%. r²SCAN's were 20 to 26% too small at three Ga, 43% at the one Zn, and up to 17% too large at three O. With semicore potentials, which we tried afterwards, its median miss was 18%. We found none at In or H, or in a film."], "members": [{"note": "Its form leaves a lasting rearrangement of the film.", "r²SCAN": 0.049, "LAK": 0.051, "HSE06": 0.051}, {"note": "Its form leaves a lasting rearrangement of the film.", "r²SCAN": 0.052, "LAK": 0.055, "HSE06": 0.052}, {"note": "Its form relaxes to another structure in HSE06.", "r²SCAN": 0.045, "LAK": 0.047, "HSE06": 0.046}, {"note": "Its form relaxes to another structure in HSE06.", "r²SCAN": 0.059, "LAK": 0.061, "HSE06": 0.06}, {"r²SCAN": 0.068, "LAK": 0.071, "HSE06": 0.07}, {"r²SCAN": 0.052, "LAK": 0.054, "HSE06": 0.053}, {"r²SCAN": 0.051, "LAK": 0.053, "HSE06": 0.052}, {"r²SCAN": 0.047, "LAK": 0.049, "HSE06": 0.048}, {"r²SCAN": 0.066, "LAK": 0.069, "HSE06": 0.068}, {"r²SCAN": 0.052, "LAK": 0.055, "HSE06": 0.053}, {"r²SCAN": 0.04, "LAK": 0.041, "HSE06": 0.041}, {"r²SCAN": 0.04, "LAK": 0.041, "HSE06": 0.041}, {"r²SCAN": 0.02, "LAK": 0.021, "HSE06": 0.02}, {"r²SCAN": 0.055, "LAK": 0.058, "HSE06": 0.057}], "agreement": {"margin": 0.002, "all methods": {"on_each_member's_sign": {"agree": 14, "disagree": 0}, "on_each_pair's_order": {"agree": 77, "disagree": 0, "too_close_to_tell": 14}}, "LAK against r²SCAN": {"on_each_member's_sign": {"agree": 14, "disagree": 0}, "on_each_pair's_order": {"agree": 80, "disagree": 0, "too_close_to_tell": 11}, "mean_difference": 0.00214, "mean_absolute_difference_as_percent_of_the_mean_size": 4.3, "mean_absolute_difference_in_changes_between_members_as_percent_of_their_mean_size": 6.6}, "HSE06 against r²SCAN": {"on_each_member's_sign": {"agree": 14, "disagree": 0}, "on_each_pair's_order": {"agree": 77, "disagree": 0, "too_close_to_tell": 14}, "mean_difference": 0.00114, "mean_absolute_difference_as_percent_of_the_mean_size": 2.3, "mean_absolute_difference_in_changes_between_members_as_percent_of_their_mean_size": 5.4}}}, {"quantity": "the size of ²H's C_Q at an H on metal at charge +2, in MHz", "methods_and_checks": ["Plane-wave PAW DFT in VASP 6.6.1, with the potentials In_d, Ga_d_GW, Zn, O and H, at 450 eV, in a periodic amorphous cell of about 72 metal atoms, made self-consistent at the one k-point (¼, ¼, ¼). Each run begins with a rough one in PBEsol, which in a charged cell gives a BRMIX warning, as it starts from neutral atoms. Every run is a single point at a structure that r²SCAN relaxed in our DFT code, in a cell that a learned potential had quenched. A defect's structure is a minimum from a search about one site. It needn't be the lowest there, nor its charge the stable one. The cell has one defect for about 100 O, and a uniform background cancels any charge. Its O are matched to the perfect film's by the least movement, which also names any vacant site, and a distance from the defect is from the nearest of that site and its H. r²SCAN and LAK are meta-GGAs, and HSE06 is a screened hybrid. A quadrupole coupling, as NMR sees it, is C_Q = eQV_zz/h, where V_zz is the largest principal value in size of the electric field gradient at the nucleus, with the atoms at rest and no spin. η is that tensor's asymmetry, from 0 to 1, and near 1 the sign of C_Q means little. Q is 2.85783 for ²H, −25.58 for ¹⁷O, 772 for ¹¹⁵In, 107 for ⁷¹Ga and 122 for ⁶⁷Zn, in mb (Pyykkö, Mol. Phys. 116, 1328, 2018), the last good to 8%. The cores are frozen, so their polarisation is left out. The atoms described are any H, any hydroxyl's O, the nearest metal to any H on metal and, where electrons are trapped, the nearby metal or pair of metals whose spheres gain most s electrons in r²SCAN. Beside an H, those must also match the metals that hold the electrons in our DFT code. If that leaves no O or no metal, the most changed one is added, which is that within 4 Å whose 1s level the defect moves most, up or down. In, Ga and Zn count as bonded to O within 2.65, 2.35 and 2.5 Å, and to H within 2.45, 2.2 and 2.25, and H to O within 1.3. Against PySCF's r²SCAN with all electrons in 11 small molecules, the gradients at In, Ga and Zn were on average 10 to 12% too small with the usual potentials, and 2 to 4% with semicore ones, which free the next s and p shells. With either they were about 4% too small at O, and 3% too large at H. In four cells of amorphous InGaZnO₄, semicore potentials raised In's by 10%, Ga's by 9% and Zn's by 4%. No value here is corrected for that. In five defects' cells with the usual potentials, a cutoff of 600 eV or four k-points moved an element's in r²SCAN by under 1% on average. No larger cell was tried, and no second code has repeated a film. Against seven measured couplings of Zn, Ga and O in crystalline oxides and hydroxides, r²SCAN's median miss was 20%, which misses our bar of 15%, LAK's 20% and HSE06's 18%. r²SCAN's were 20 to 26% too small at three Ga, 43% at the one Zn, and up to 17% too large at three O. With semicore potentials, which we tried afterwards, its median miss was 18%. We found none at In or H, or in a film."], "members": [{"r²SCAN": 0.052, "LAK": 0.054, "HSE06": 0.054}, {"r²SCAN": 0.042, "LAK": 0.044, "HSE06": 0.043}, {"r²SCAN": 0.052, "LAK": 0.055, "HSE06": 0.054}, {"r²SCAN": 0.046, "LAK": 0.048, "HSE06": 0.048}, {"r²SCAN": 0.041, "LAK": 0.043, "HSE06": 0.042}, {"r²SCAN": 0.03, "LAK": 0.032, "HSE06": 0.031}]}, {"quantity": "the size of ²H's C_Q at a hydroxyl's H at charge +2, in MHz", "methods_and_checks": ["Plane-wave PAW DFT in VASP 6.6.1, with the potentials In_d, Ga_d_GW, Zn, O and H, at 450 eV, in a periodic amorphous cell of about 72 metal atoms, made self-consistent at the one k-point (¼, ¼, ¼). Each run begins with a rough one in PBEsol, which in a charged cell gives a BRMIX warning, as it starts from neutral atoms. Every run is a single point at a structure that r²SCAN relaxed in our DFT code, in a cell that a learned potential had quenched. A defect's structure is a minimum from a search about one site. It needn't be the lowest there, nor its charge the stable one. The cell has one defect for about 100 O, and a uniform background cancels any charge. Its O are matched to the perfect film's by the least movement, which also names any vacant site, and a distance from the defect is from the nearest of that site and its H. r²SCAN and LAK are meta-GGAs, and HSE06 is a screened hybrid. A quadrupole coupling, as NMR sees it, is C_Q = eQV_zz/h, where V_zz is the largest principal value in size of the electric field gradient at the nucleus, with the atoms at rest and no spin. η is that tensor's asymmetry, from 0 to 1, and near 1 the sign of C_Q means little. Q is 2.85783 for ²H, −25.58 for ¹⁷O, 772 for ¹¹⁵In, 107 for ⁷¹Ga and 122 for ⁶⁷Zn, in mb (Pyykkö, Mol. Phys. 116, 1328, 2018), the last good to 8%. The cores are frozen, so their polarisation is left out. The atoms described are any H, any hydroxyl's O, the nearest metal to any H on metal and, where electrons are trapped, the nearby metal or pair of metals whose spheres gain most s electrons in r²SCAN. Beside an H, those must also match the metals that hold the electrons in our DFT code. If that leaves no O or no metal, the most changed one is added, which is that within 4 Å whose 1s level the defect moves most, up or down. In, Ga and Zn count as bonded to O within 2.65, 2.35 and 2.5 Å, and to H within 2.45, 2.2 and 2.25, and H to O within 1.3. Against PySCF's r²SCAN with all electrons in 11 small molecules, the gradients at In, Ga and Zn were on average 10 to 12% too small with the usual potentials, and 2 to 4% with semicore ones, which free the next s and p shells. With either they were about 4% too small at O, and 3% too large at H. In four cells of amorphous InGaZnO₄, semicore potentials raised In's by 10%, Ga's by 9% and Zn's by 4%. No value here is corrected for that. In five defects' cells with the usual potentials, a cutoff of 600 eV or four k-points moved an element's in r²SCAN by under 1% on average. No larger cell was tried, and no second code has repeated a film. Against seven measured couplings of Zn, Ga and O in crystalline oxides and hydroxides, r²SCAN's median miss was 20%, which misses our bar of 15%, LAK's 20% and HSE06's 18%. r²SCAN's were 20 to 26% too small at three Ga, 43% at the one Zn, and up to 17% too large at three O. With semicore potentials, which we tried afterwards, its median miss was 18%. We found none at In or H, or in a film."], "members": [{"r²SCAN": 0.257, "LAK": 0.257, "HSE06": 0.259}, {"r²SCAN": 0.265, "LAK": 0.265, "HSE06": 0.267}, {"r²SCAN": 0.288, "LAK": 0.289, "HSE06": 0.289}, {"r²SCAN": 0.231, "LAK": 0.23, "HSE06": 0.231}, {"r²SCAN": 0.221, "LAK": 0.219, "HSE06": 0.222}, {"r²SCAN": 0.268, "LAK": 0.268, "HSE06": 0.27}]}, {"quantity": "the size of ¹¹⁵In's C_Q at the nearest metal to an H on metal at charge 0, in MHz", "methods_and_checks": ["Plane-wave PAW DFT in VASP 6.6.1, with the potentials In_d, Ga_d_GW, Zn, O and H, at 450 eV, in a periodic amorphous cell of about 72 metal atoms, made self-consistent at the one k-point (¼, ¼, ¼). Each run begins with a rough one in PBEsol, which in a charged cell gives a BRMIX warning, as it starts from neutral atoms. Every run is a single point at a structure that r²SCAN relaxed in our DFT code, in a cell that a learned potential had quenched. A defect's structure is a minimum from a search about one site. It needn't be the lowest there, nor its charge the stable one. The cell has one defect for about 100 O, and a uniform background cancels any charge. Its O are matched to the perfect film's by the least movement, which also names any vacant site, and a distance from the defect is from the nearest of that site and its H. r²SCAN and LAK are meta-GGAs, and HSE06 is a screened hybrid. A quadrupole coupling, as NMR sees it, is C_Q = eQV_zz/h, where V_zz is the largest principal value in size of the electric field gradient at the nucleus, with the atoms at rest and no spin. η is that tensor's asymmetry, from 0 to 1, and near 1 the sign of C_Q means little. Q is 2.85783 for ²H, −25.58 for ¹⁷O, 772 for ¹¹⁵In, 107 for ⁷¹Ga and 122 for ⁶⁷Zn, in mb (Pyykkö, Mol. Phys. 116, 1328, 2018), the last good to 8%. The cores are frozen, so their polarisation is left out. The atoms described are any H, any hydroxyl's O, the nearest metal to any H on metal and, where electrons are trapped, the nearby metal or pair of metals whose spheres gain most s electrons in r²SCAN. Beside an H, those must also match the metals that hold the electrons in our DFT code. If that leaves no O or no metal, the most changed one is added, which is that within 4 Å whose 1s level the defect moves most, up or down. In, Ga and Zn count as bonded to O within 2.65, 2.35 and 2.5 Å, and to H within 2.45, 2.2 and 2.25, and H to O within 1.3. Against PySCF's r²SCAN with all electrons in 11 small molecules, the gradients at In, Ga and Zn were on average 10 to 12% too small with the usual potentials, and 2 to 4% with semicore ones, which free the next s and p shells. With either they were about 4% too small at O, and 3% too large at H. In four cells of amorphous InGaZnO₄, semicore potentials raised In's by 10%, Ga's by 9% and Zn's by 4%. No value here is corrected for that. In five defects' cells with the usual potentials, a cutoff of 600 eV or four k-points moved an element's in r²SCAN by under 1% on average. No larger cell was tried, and no second code has repeated a film. Against seven measured couplings of Zn, Ga and O in crystalline oxides and hydroxides, r²SCAN's median miss was 20%, which misses our bar of 15%, LAK's 20% and HSE06's 18%. r²SCAN's were 20 to 26% too small at three Ga, 43% at the one Zn, and up to 17% too large at three O. With semicore potentials, which we tried afterwards, its median miss was 18%. We found none at In or H, or in a film."], "members": [{"note": "Its form leaves a lasting rearrangement of the film.", "r²SCAN": 465.0, "LAK": 458.0, "HSE06": 489.0}, {"note": "Its form leaves a lasting rearrangement of the film.", "r²SCAN": 232.0, "LAK": 229.0, "HSE06": 240.0}, {"member": "cell 2, site 152, In 18 (3 O and 2 H)", "note": "Its form relaxes to another structure in HSE06.", "r²SCAN": 209.0, "LAK": 207.0, "HSE06": 221.0}, {"member": "cell 2, site 152, In 3 (5 O and 1 H)", "note": "Its form relaxes to another structure in HSE06.", "r²SCAN": 333.0, "LAK": 330.0, "HSE06": 349.0}, {"member": "cell 3, site 153, In 26 (5 O and 1 H)", "r²SCAN": 269.0, "LAK": 269.0, "HSE06": 281.0}, {"member": "cell 3, site 153, In 52 (5 O and 1 H)", "HSE06": 277.0}, {"member": "cell 4, site 148, In 36 (5 O and 1 H)", "r²SCAN": 141.0, "LAK": 137.0, "HSE06": 146.0}, {"member": "cell 4, site 148, In 55 (6 O and 1 H)", "r²SCAN": 228.0, "LAK": 228.0, "HSE06": 240.0}, {"member": "cell 5, site 174, In 60 (3 O and 1 H)", "HSE06": 278.0}, {"member": "cell 5, site 174, In 67 (5 O and 1 H)", "r²SCAN": 360.0, "LAK": 357.0, "HSE06": 376.0}, {"member": "cell 6, site 162, In 31 (5 O and 1 H)", "r²SCAN": 225.0, "LAK": 227.0, "HSE06": 237.0}, {"member": "cell 6, site 162, In 53 (3 O and 2 H)", "r²SCAN": 210.0, "LAK": 208.0, "HSE06": 218.0}, {"member": "cell 7, site 129, In 13 (4 O and 1 H)", "r²SCAN": 151.0, "LAK": 148.0, "HSE06": 158.0}, {"member": "cell 7, site 129, In 24 (4 O and 1 H)", "r²SCAN": 267.0, "HSE06": 279.0}]}, {"quantity": "the size of ¹¹⁵In's C_Q at the nearest metal to an H on metal at charge +2, in MHz", "methods_and_checks": ["Plane-wave PAW DFT in VASP 6.6.1, with the potentials In_d, Ga_d_GW, Zn, O and H, at 450 eV, in a periodic amorphous cell of about 72 metal atoms, made self-consistent at the one k-point (¼, ¼, ¼). Each run begins with a rough one in PBEsol, which in a charged cell gives a BRMIX warning, as it starts from neutral atoms. Every run is a single point at a structure that r²SCAN relaxed in our DFT code, in a cell that a learned potential had quenched. A defect's structure is a minimum from a search about one site. It needn't be the lowest there, nor its charge the stable one. The cell has one defect for about 100 O, and a uniform background cancels any charge. Its O are matched to the perfect film's by the least movement, which also names any vacant site, and a distance from the defect is from the nearest of that site and its H. r²SCAN and LAK are meta-GGAs, and HSE06 is a screened hybrid. A quadrupole coupling, as NMR sees it, is C_Q = eQV_zz/h, where V_zz is the largest principal value in size of the electric field gradient at the nucleus, with the atoms at rest and no spin. η is that tensor's asymmetry, from 0 to 1, and near 1 the sign of C_Q means little. Q is 2.85783 for ²H, −25.58 for ¹⁷O, 772 for ¹¹⁵In, 107 for ⁷¹Ga and 122 for ⁶⁷Zn, in mb (Pyykkö, Mol. Phys. 116, 1328, 2018), the last good to 8%. The cores are frozen, so their polarisation is left out. The atoms described are any H, any hydroxyl's O, the nearest metal to any H on metal and, where electrons are trapped, the nearby metal or pair of metals whose spheres gain most s electrons in r²SCAN. Beside an H, those must also match the metals that hold the electrons in our DFT code. If that leaves no O or no metal, the most changed one is added, which is that within 4 Å whose 1s level the defect moves most, up or down. In, Ga and Zn count as bonded to O within 2.65, 2.35 and 2.5 Å, and to H within 2.45, 2.2 and 2.25, and H to O within 1.3. Against PySCF's r²SCAN with all electrons in 11 small molecules, the gradients at In, Ga and Zn were on average 10 to 12% too small with the usual potentials, and 2 to 4% with semicore ones, which free the next s and p shells. With either they were about 4% too small at O, and 3% too large at H. In four cells of amorphous InGaZnO₄, semicore potentials raised In's by 10%, Ga's by 9% and Zn's by 4%. No value here is corrected for that. In five defects' cells with the usual potentials, a cutoff of 600 eV or four k-points moved an element's in r²SCAN by under 1% on average. No larger cell was tried, and no second code has repeated a film. Against seven measured couplings of Zn, Ga and O in crystalline oxides and hydroxides, r²SCAN's median miss was 20%, which misses our bar of 15%, LAK's 20% and HSE06's 18%. r²SCAN's were 20 to 26% too small at three Ga, 43% at the one Zn, and up to 17% too large at three O. With semicore potentials, which we tried afterwards, its median miss was 18%. We found none at In or H, or in a film."], "members": [{"member": "cell 2, site 152, In 42 (4 O and 1 H)", "r²SCAN": 248.0, "LAK": 242.0, "HSE06": 264.0}, {"member": "cell 3, site 153, In 65 (4 O and 1 H)", "r²SCAN": 338.0, "LAK": 336.0, "HSE06": 355.0}, {"member": "cell 4, site 148, In 36 (5 O and 1 H)", "r²SCAN": 85.0, "LAK": 82.0, "HSE06": 88.0}, {"member": "cell 5, site 174, In 60 (4 O and 1 H)", "r²SCAN": 363.0, "LAK": 359.0, "HSE06": 380.0}, {"member": "cell 6, site 162, In 53 (4 O and 1 H)", "r²SCAN": 285.0, "LAK": 280.0, "HSE06": 299.0}, {"member": "cell 7, site 129, In 11 (5 O and 1 H)", "r²SCAN": 137.0, "LAK": 136.0, "HSE06": 144.0}]}, {"quantity": "the size of ¹⁷O's C_Q at a hydroxyl's O at charge +2, in MHz", "methods_and_checks": ["Plane-wave PAW DFT in VASP 6.6.1, with the potentials In_d, Ga_d_GW, Zn, O and H, at 450 eV, in a periodic amorphous cell of about 72 metal atoms, made self-consistent at the one k-point (¼, ¼, ¼). Each run begins with a rough one in PBEsol, which in a charged cell gives a BRMIX warning, as it starts from neutral atoms. Every run is a single point at a structure that r²SCAN relaxed in our DFT code, in a cell that a learned potential had quenched. A defect's structure is a minimum from a search about one site. It needn't be the lowest there, nor its charge the stable one. The cell has one defect for about 100 O, and a uniform background cancels any charge. Its O are matched to the perfect film's by the least movement, which also names any vacant site, and a distance from the defect is from the nearest of that site and its H. r²SCAN and LAK are meta-GGAs, and HSE06 is a screened hybrid. A quadrupole coupling, as NMR sees it, is C_Q = eQV_zz/h, where V_zz is the largest principal value in size of the electric field gradient at the nucleus, with the atoms at rest and no spin. η is that tensor's asymmetry, from 0 to 1, and near 1 the sign of C_Q means little. Q is 2.85783 for ²H, −25.58 for ¹⁷O, 772 for ¹¹⁵In, 107 for ⁷¹Ga and 122 for ⁶⁷Zn, in mb (Pyykkö, Mol. Phys. 116, 1328, 2018), the last good to 8%. The cores are frozen, so their polarisation is left out. The atoms described are any H, any hydroxyl's O, the nearest metal to any H on metal and, where electrons are trapped, the nearby metal or pair of metals whose spheres gain most s electrons in r²SCAN. Beside an H, those must also match the metals that hold the electrons in our DFT code. If that leaves no O or no metal, the most changed one is added, which is that within 4 Å whose 1s level the defect moves most, up or down. In, Ga and Zn count as bonded to O within 2.65, 2.35 and 2.5 Å, and to H within 2.45, 2.2 and 2.25, and H to O within 1.3. Against PySCF's r²SCAN with all electrons in 11 small molecules, the gradients at In, Ga and Zn were on average 10 to 12% too small with the usual potentials, and 2 to 4% with semicore ones, which free the next s and p shells. With either they were about 4% too small at O, and 3% too large at H. In four cells of amorphous InGaZnO₄, semicore potentials raised In's by 10%, Ga's by 9% and Zn's by 4%. No value here is corrected for that. In five defects' cells with the usual potentials, a cutoff of 600 eV or four k-points moved an element's in r²SCAN by under 1% on average. No larger cell was tried, and no second code has repeated a film. Against seven measured couplings of Zn, Ga and O in crystalline oxides and hydroxides, r²SCAN's median miss was 20%, which misses our bar of 15%, LAK's 20% and HSE06's 18%. r²SCAN's were 20 to 26% too small at three Ga, 43% at the one Zn, and up to 17% too large at three O. With semicore potentials, which we tried afterwards, its median miss was 18%. We found none at In or H, or in a film."], "members": [{"member": "cell 2, site 152, O 142 (In3)", "r²SCAN": 5.11, "LAK": 5.49, "HSE06": 5.06}, {"member": "cell 3, site 153, O 177 (In3)", "r²SCAN": 5.39, "LAK": 5.74, "HSE06": 5.34}, {"member": "cell 4, site 148, O 150 (In3)", "r²SCAN": 5.78, "LAK": 6.08, "HSE06": 5.76}, {"r²SCAN": 5.21, "LAK": 5.47, "HSE06": 5.23}, {"member": "cell 6, site 162, O 162 (In3)", "r²SCAN": 4.62, "LAK": 4.56, "HSE06": 4.75}, {"member": "cell 7, site 129, O 139 (In3)", "r²SCAN": 5.4, "LAK": 5.77, "HSE06": 5.31}]}, {"quantity": "the size of ¹⁷O's C_Q at the most changed O within 4 Å at charge 0, in MHz", "methods_and_checks": ["Plane-wave PAW DFT in VASP 6.6.1, with the potentials In_d, Ga_d_GW, Zn, O and H, at 450 eV, in a periodic amorphous cell of about 72 metal atoms, made self-consistent at the one k-point (¼, ¼, ¼). Each run begins with a rough one in PBEsol, which in a charged cell gives a BRMIX warning, as it starts from neutral atoms. Every run is a single point at a structure that r²SCAN relaxed in our DFT code, in a cell that a learned potential had quenched. A defect's structure is a minimum from a search about one site. It needn't be the lowest there, nor its charge the stable one. The cell has one defect for about 100 O, and a uniform background cancels any charge. Its O are matched to the perfect film's by the least movement, which also names any vacant site, and a distance from the defect is from the nearest of that site and its H. r²SCAN and LAK are meta-GGAs, and HSE06 is a screened hybrid. A quadrupole coupling, as NMR sees it, is C_Q = eQV_zz/h, where V_zz is the largest principal value in size of the electric field gradient at the nucleus, with the atoms at rest and no spin. η is that tensor's asymmetry, from 0 to 1, and near 1 the sign of C_Q means little. Q is 2.85783 for ²H, −25.58 for ¹⁷O, 772 for ¹¹⁵In, 107 for ⁷¹Ga and 122 for ⁶⁷Zn, in mb (Pyykkö, Mol. Phys. 116, 1328, 2018), the last good to 8%. The cores are frozen, so their polarisation is left out. The atoms described are any H, any hydroxyl's O, the nearest metal to any H on metal and, where electrons are trapped, the nearby metal or pair of metals whose spheres gain most s electrons in r²SCAN. Beside an H, those must also match the metals that hold the electrons in our DFT code. If that leaves no O or no metal, the most changed one is added, which is that within 4 Å whose 1s level the defect moves most, up or down. In, Ga and Zn count as bonded to O within 2.65, 2.35 and 2.5 Å, and to H within 2.45, 2.2 and 2.25, and H to O within 1.3. Against PySCF's r²SCAN with all electrons in 11 small molecules, the gradients at In, Ga and Zn were on average 10 to 12% too small with the usual potentials, and 2 to 4% with semicore ones, which free the next s and p shells. With either they were about 4% too small at O, and 3% too large at H. In four cells of amorphous InGaZnO₄, semicore potentials raised In's by 10%, Ga's by 9% and Zn's by 4%. No value here is corrected for that. In five defects' cells with the usual potentials, a cutoff of 600 eV or four k-points moved an element's in r²SCAN by under 1% on average. No larger cell was tried, and no second code has repeated a film. Against seven measured couplings of Zn, Ga and O in crystalline oxides and hydroxides, r²SCAN's median miss was 20%, which misses our bar of 15%, LAK's 20% and HSE06's 18%. r²SCAN's were 20 to 26% too small at three Ga, 43% at the one Zn, and up to 17% too large at three O. With semicore potentials, which we tried afterwards, its median miss was 18%. We found none at In or H, or in a film."], "members": [{"note": "Its form leaves a lasting rearrangement of the film.", "r²SCAN": 2.67, "LAK": 2.49, "HSE06": 2.82}, {"member": "cell 2, site 152, O 124 (In3)", "note": "Its form relaxes to another structure in HSE06.", "r²SCAN": 5.52, "LAK": 5.12, "HSE06": 5.79}, {"member": "cell 3, site 153, O 154 (In3)", "r²SCAN": 3.31, "LAK": 3.01, "HSE06": 3.55}, {"r²SCAN": 3.5, "LAK": 3.31, "HSE06": 3.64}, {"member": "cell 5, site 174, O 74 (In3)", "r²SCAN": 4.02, "LAK": 3.74, "HSE06": 4.24}, {"member": "cell 6, site 162, O 157 (In4)", "r²SCAN": 1.61, "LAK": 1.49, "HSE06": 1.71}, {"member": "cell 7, site 129, O 161 (In4)", "r²SCAN": 2.47, "LAK": 2.38, "HSE06": 2.57}], "agreement": {"margin": 0.02, "all methods": {"on_each_member's_sign": {"agree": 7, "disagree": 0}, "on_each_pair's_order": {"agree": 21, "disagree": 0}}, "LAK against r²SCAN": {"on_each_member's_sign": {"agree": 7, "disagree": 0}, "on_each_pair's_order": {"agree": 21, "disagree": 0}, "mean_difference": -0.223, "mean_absolute_difference_as_percent_of_the_mean_size": 6.8, "mean_absolute_difference_in_changes_between_members_as_percent_of_their_mean_size": 8.9}, "HSE06 against r²SCAN": {"on_each_member's_sign": {"agree": 7, "disagree": 0}, "on_each_pair's_order": {"agree": 21, "disagree": 0}, "mean_difference": 0.174, "mean_absolute_difference_as_percent_of_the_mean_size": 5.3, "mean_absolute_difference_in_changes_between_members_as_percent_of_their_mean_size": 5.6}}}]}